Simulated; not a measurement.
{"formula": "Ni4Ir3", "space_group": "I4/mmm", "property": "altermagnetism and spin splitting", "method": {"name": "r²SCAN", "program": "dft", "known_error": "Its classing of a given order agreed with a second analysis for all 137 antiferromagnets in our tests, so it is as sure as the calculated order and structure."}, "notes": ["The values leave out spin–orbit coupling.", "The remaining notes are on the crystal's structure and ground state.", "The magnetic orders were compared without spin–orbit coupling, which is strong on Ir, and can change which is lowest.", "r²SCAN can give a metal moments that are too large, or that the real one lacks, and can choose the wrong order."], "caution": "The crystal's structure or ground state is in some doubt; see the notes after the results.", "values": {"is_altermagnet": false, "largest_spin_moment_within_a_sphere_μB": 0.87}, "structure": {"cell": {"a": 2.654, "c": 24.546}, "sites": [["Ni", "4e", 0, 0, 0.1386], ["Ni", "4e", 0, 0, 0.4281], ["Ir", "2a", 0, 0, 0], ["Ir", "4e", 0, 0, 0.2887]], "relaxed_in": "r²SCAN", "starting_structure": "a calculated one from the Alexandria database"}, "ground_state": {"method": "r²SCAN", "program": "dft", "energy_above_hull_meV_per_atom": 76, "magnetic_order": "antiferromagnetic", "kind_of_order_is_decided_in_this_method": false}, "notes_on_the_results": {"notes": ["In the calculated order, spins are parallel out to 5.50 Å, and opposed in all of the Ni1–Ni1 pairs at 5.78 Å and in none of the Ni1–Ni2 pairs at 5.86 Å. That leaves out the Ir atoms with smaller moments. An element's sites are numbered as they come in the structure. The real crystal's pattern can be another.", "It isn't an altermagnet, since a translation takes one spin's atoms to the other's, which makes the two spins' bands the same at every k-point. None of the orders that were searched is one.", "The remaining notes are on the crystal's structure and ground state.", "The magnetic order is undecided, since the lowest states are too close to rank with confidence."]}}